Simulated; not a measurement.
{"formula": "Sr3TiRuO7", "space_group": "I4mm", "property": "lattice thermal conductivity", "of": {"temperature_K": 300}, "method": {"name": "harmonic phonons by finite displacements in r²SCAN", "program": "Our DFT code for the forces and phonopy 4.13 for the interpolation, with our own scripts for the force constants and sums", "known_error": "In our tests of r²SCAN, 11 of 136 crystals with a measured structure had an imaginary mode, and in 7 crystals whose lowest mode was at 20i to 73i cm⁻¹, VASP's lay within 9 cm⁻¹ of it."}, "notes": ["The electrons are smeared by 0.15 eV, which weakens any anomaly that comes from the Fermi surface.", "The k-points can move a metal's low modes far: in our tests a denser mesh raised one by half in one metal, and made a large imaginary one real in another.", "The spectrum is that of this magnetic state, and weak moments that the real metal lacks could hide an instability.", "Wavevectors q are in the reciprocal axes of the conventional cell.", "The remaining notes are on the crystal's structure and ground state.", "Without a U, r²SCAN can turn an insulating oxide or halide with moments into a metal.", "r²SCAN can give a metal moments that are too large, or that the real one lacks, and can choose the wrong order."], "caution": "Some of these results are doubtful; see the notes after them.", "values": {"conductivity_W_per_m_K": null}, "structure": {"cell": {"a": 3.906, "c": 20.438}, "sites": [["Sr", "2a", 0, 0, 0], ["Sr", "2a", 0, 0, 0.1831], ["Sr", "2a", 0, 0, 0.3695], ["Ti", "2a", 0, 0, 0.5864], ["Ru", "2a", 0, 0, 0.7816], ["O", "2a", 0, 0, 0.491], ["O", "2a", 0, 0, 0.6829], ["O", "2a", 0, 0, 0.8806], ["O", "4b", 0, 0.5, 0.0878], ["O", "4b", 0, 0.5, 0.2806]], "relaxed_in": "r²SCAN", "starting_structure": "a calculated one from the Materials Project"}, "ground_state": {"method": "r²SCAN", "program": "our DFT code", "energy_above_hull_meV_per_atom": 6, "magnetic_order": "ferromagnetic", "kind_of_order_is_decided_in_this_method": false}, "notes_on_the_results": {"notes": ["No conductivity was calculated, since the Boltzmann equation needs every phonon to be real.", "The imaginary modes weren't calculated again with more k-points, although too few can make one where the bands are steep.", "There are imaginary modes at 1 of the 4 wavevectors that were calculated. The lowest calculated mode is 146i cm⁻¹ at q = (1/2, 1/2, 0). It has 100% of its kinetic energy on O, and moves the atoms mostly perpendicular to c. O moves furthest. So in r²SCAN the crystal would distort at 0 K, but that functional can invent such a mode in a magnetic metal. In our test it gave a stable ferromagnet (hcp Co) a mode of about 250i cm⁻¹ in two codes, where PBEsol has a real one at 266 cm⁻¹.", "The remaining notes are on the crystal's structure and ground state.", "The magnetic order is undecided, since the lowest states are too close to rank with confidence.", "The Ru ions lie on a symmetry axis and, by a rough count from the net moment, may have their d level partly filled, and no run started from a Jahn–Teller distortion that alternates from ion to ion. So r²SCAN could have missed a gap that needs such a distortion, or an order of the orbitals or charges.", "The ground state leaves out spin–orbit coupling, which is strong on Ru, and can change or remove the moments, and with them the order and any gap."]}, "run_times": {"this_property": ["Our DFT code, r²SCAN single point, 67 runs (spin-polarised): from 18 s (12 atoms, 512 k-points) to 2.5 min (24 atoms, 256 k-points) on 16 vCPUs (AMD EPYC), summing to 86 min.", "phonopy, phonon spectrum and thermal properties from given force constants (12 atoms): 2 s on 4 vCPUs (Intel Xeon).", "phonopy, phonon density of states from given force constants (12 atoms): 1 s on 4 vCPUs (Intel Xeon).", "Together these used 23 vCPU-hours."]}}